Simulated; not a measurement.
{"formula": "CeBr2", "space_group": "R3m", "property": "band gap", "method": {"name": "HSE06, without phonons or spin–orbit coupling", "program": "dft", "known_error": "We have no test on such magnets, and in our tests on 44 magnetic insulators of 3d metals HSE06 missed the measured gap by 0.7 eV on average."}, "notes": ["The least direct gap is taken within one spin.", "Coordinates of k are in the reciprocal axes of the conventional cell.", "The remaining notes are on the crystal's structure and ground state.", "r²SCAN leaves the 4f electron of trivalent Ce at the Fermi level, which can make an insulator a metal. A partly filled 4f shell has several states in r²SCAN, and a calculation can end in one that is up to 0.1 eV per atom above the lowest.", "r²SCAN+rVV10 can choose the wrong magnetic order, or give one to a crystal that really has none."], "caution": "The crystal's structure or ground state is in some doubt; see the notes after the results.", "structure": {"cell": {"a": 4.047, "c": 20.812}, "sites": [["Ce", "3a", 0, 0, 0], ["Br", "3a", 0, 0, 0.2414], ["Br", "3a", 0, 0, 0.4253]], "relaxed_in": "r²SCAN+rVV10", "starting_structure": "a calculated one from the Open Quantum Materials Database"}, "values": {"band_gap_eV": 1.05, "gap_type": "between opposite spins", "valence_top_at": "zone-boundary point k = (0, 0, 1.5)", "conduction_bottom_at": "zone-boundary point k = (0, 0.5, 1)", "least_direct_gap_eV": 1.5, "least_direct_gap_at": "zone-boundary point k = (0, 0, 1.5)"}, "ground_state": {"method": "r²SCAN+rVV10", "program": "dft", "energy_above_hull_meV_per_atom": 5, "band_gap_eV": 0.47, "magnetic_order": "ferromagnetic", "kind_of_order_is_decided_in_this_method": false}, "notes_on_the_results": {"notes": ["The valence top is in the majority spin, and the conduction bottom in the other.", "The remaining notes are on the crystal's structure and ground state.", "The magnetic order is undecided, since the lowest states are too close to rank with confidence.", "A distortion to a lower symmetry strains the crystal by up to 0.7%, which is averaged out in the structure that is given."]}, "run_times": {"this_property": ["HSE06 single point with band energies (3 atoms, 75 k-points, bands at 7 k-points, spin-polarised): 54 s on 16 vCPUs (Intel Xeon)."]}}